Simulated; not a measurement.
{"material": "amorphous SiO₂/largely crystalline HfO₂ with an oxide layer of 75% B and 25% Tm", "family": "dipole layers between amorphous silica and largely crystalline hafnia", "design": {"dopant": "Tm", "codopant": "B", "share": 75}, "added_cations_1e14_per_cm2": {"B": 5.44, "Tm": 1.81}, "method": "Learned potentials made this structure. NEP89 quenched the two films, and PET-MAD relaxed them, and then, with every mass set to 25 u, melted the middle of the stack at 5000 K, held it at 3200 K for 4.5 ps, cooled it to 1400 K in 9 ps and then to 100 K, and relaxed it. r²SCAN in our DFT code at 500 eV (PAW, Γ point, dipole correction) then relaxed it for up to 12 steps, towards 0.12 eV/Å. Atoms tagged 0 stayed where the potentials put them, and those tagged 2 moved as one body. The undoped stacks' and crystalline oxides' values were calculated beforehand in our DFT code, with the same PAW files. A threshold shift is the vacuum step of a blank, which is the same stack with a layer of HfO₂, less this stack's. The learned potential is poor for open 4f shells, so it melted Lu in place of Tm, and only the DFT relaxation tells the two apart. There Tm is trivalent, with its 4f electrons held in the core, so their levels are left out of the gap.", "check_against_measurements": "This method missed its check: for six elements, differences between mean shifts were 0.32 V off, where 0.25 was allowed and predicting no change gives 0.44. That supports a large change's direction, and not its size. The other quantities are unchecked. No measured shift was compared for B. No measured shift was compared for Tm.", "limits": "There is no silicon channel, gate metal or fixed charge, and the layer was put at the interface by hand. The potentials have no explicit long-range electrostatics. PET-MAD's energies favour large dipoles more than r²SCAN's do, so it probably exaggerates differences between layers. The slab's free faces can set its gap. The melt's height is fixed by an assumed volume for each oxide, which the added thickness mostly repeats.", "note": "This is one small glass. Its step scatters from glass to glass by 0.6 to 1.2 V, depending on the layer, so only the mean of many is a prediction. A state's shares are as our DFT code divides it among the atoms, and another division would give other shares.", "caution": "Some of these results are doubtful; see the notes after them.", "zero_of_the_shifts": "The blank only adds HfO₂ to HfO₂, which should shift nothing, yet its vacuum step lies 0.26 ± 0.05 V from that of the stack with no layer, for an unknown cause. So the zero of these shifts is unsure by about that much, and those from the blank were mostly more negative than the measured ones. This layer's mean shift is negative from the blank and positive from the stack with no layer, so the calculation doesn't show which way it moves a threshold.", "threshold_shift_of_all_cells_V": {"mean": -0.228, "standard_error": 0.086, "cells": 127, "mean_from_the_stack_with_no_layer": 0.036}, "r2SCAN": {"vacuum_step_hafnia_less_silica_eV": -2.126, "slab_gap_eV": 3.527, "highest_filled_state_shares": {"O": 0.92, "Si": 0.0, "Hf": 0.01, "Tm": 0.06, "B": 0.0}, "lowest_empty_state_shares": {"O": 0.39, "Si": 0.0, "Hf": 0.61, "Tm": 0.0, "B": 0.0}, "threshold_shift_V": 1.33, "largest_force_left_eV_per_angstrom": 0.079, "dopants": {"B": {"effective_coordination_number": 2.94, "oxygen_bond_angstrom": 1.369, "share_of_its_oxygens_on_Si": 0.07, "share_of_its_oxygens_on_Hf": 0.67}, "Tm": {"effective_coordination_number": 4.4, "oxygen_bond_angstrom": 2.191, "share_of_its_oxygens_on_Si": 0.1, "share_of_its_oxygens_on_Hf": 0.6}}, "Si_O_Si_bridges": 46, "oxygens_on_one_Si": 4, "O_O_bonds": 0}, "structure_from_the_learned_potentials": {"cell_angstrom": [10.5, 10.5, 29.0], "elements": "O Si O O Si O O O Si O O O Si Si O O Si O O Si Si Si O O O O O O O Si Si O O Si O Si Si O Si O O O O O O O Si O O Si O Si O Si O Si O O O Si O O O Si O O Si Si O O O O O O Hf O O Hf O Hf O Hf O O Hf O O O O O O Hf O O Hf Hf O O Hf O Hf O O O O O O Hf Hf Hf O Hf O Hf Hf O Hf O O O O Hf O O O Hf Hf O O Hf O O O Hf O O Hf O O O Hf O O O O Tm B O O B O O B O O B B O O O O O Tm B", "tags": "11101001111001111000000001101101110011010000100011111010011010010000101122212222121121212211212111112211211111222112112211221221122212111222122111111111111111111111", "positions_angstrom": [[2.359, 1.358, 12.318], [9.622, 9.834, 12.05], [6.005, 6.214, 9.218], [5.727, 4.44, 7.448], [2.922, 7.914, 11.234], [9.86, 3.636, 6.048], [4.069, 10.345, 7.786], [8.543, 7.128, 13.291], [0.856, 1.755, 11.953], [6.873, 3.87, 9.806], [6.06, 7.87, 12.965], [3.89, 1.062, 5.444], [5.192, 7.603, 6.232], [5.691, 1.828, 11.167], [0.916, 4.772, 10.071], [3.281, 5.652, 9.152], [1.7, 6.006, 9.355], [2.062, 2.992, 5.797], [9.553, 6.292, 6.206], [6.739, 4.906, 8.605], [4.602, 10.347, 6.241], [10.162, 10.208, 6.674], [0.714, 2.523, 7.984], [4.682, 3.587, 5.36], [3.867, 2.398, 7.703], [0.513, 6.981, 14.522], [4.881, 0.572, 11.843], [0.279, 1.008, 5.876], [8.866, 2.202, 9.26], [8.533, 8.693, 9.543], [3.622, 2.554, 6.083], [1.69, 7.305, 10.345], [3.63, 3.56, 13.645], [7.499, 8.134, 12.373], [6.201, 0.14, 6.409], [4.479, 6.776, 9.076], [10.218, 7.119, 13.138], [0.629, 1.595, 10.371], [4.22, 1.172, 8.728], [3.137, 0.95, 9.889], [7.399, 4.626, 5.472], [4.439, 8.884, 5.534], [8.222, 4.952, 7.919], [5.248, 6.187, 5.437], [5.569, 1.542, 9.544], [1.017, 6.368, 7.913], [5.783, 4.693, 5.855], [9.318, 7.638, 8.542], [0.091, 5.881, 12.221], [0.072, 4.499, 11.439], [2.696, 9.47, 11.527], [3.31, 0.433, 11.416], [10.264, 0.722, 12.588], [8.778, 4.847, 6.372], [7.743, 7.882, 10.752], [7.301, 9.563, 6.912], [8.658, 9.953, 6.133], [0.681, 3.307, 12.362], [3.127, 7.202, 12.649], [10.303, 7.266, 7.297], [7.297, 1.959, 11.423], [10.142, 0.188, 8.228], [4.367, 7.405, 7.602], [8.072, 2.994, 10.418], [7.586, 9.566, 8.514], [0.325, 8.695, 6.644], [10.347, 1.604, 8.995], [0.586, 2.57, 6.369], [9.061, 4.028, 11.146], [6.732, 8.081, 6.509], [9.472, 9.711, 10.427], [4.246, 7.822, 10.272], [8.736, 9.427, 21.626], [5.237, 6.704, 21.825], [1.738, 8.178, 23.211], [9.208, 9.919, 17.642], [3.479, 1.782, 23.634], [10.484, 0.342, 22.104], [5.23, 4.174, 21.628], [10.484, 5.59, 22.112], [7.968, 8.868, 15.792], [5.239, 8.177, 23.215], [6.107, 7.633, 18.543], [0.052, 1.558, 16.059], [6.985, 0.34, 22.112], [9.122, 4.907, 15.155], [6.983, 1.78, 23.64], [10.342, 0.243, 19.947], [10.487, 9.473, 23.578], [1.735, 6.703, 21.823], [6.902, 5.722, 19.855], [8.534, 4.055, 19.367], [1.734, 1.454, 21.819], [7.092, 10.207, 19.937], [8.731, 2.926, 23.216], [1.981, 8.979, 19.36], [3.448, 10.492, 20.008], [1.479, 2.352, 18.623], [5.155, 4.269, 19.438], [5.028, 0.22, 17.978], [1.731, 2.926, 23.212], [6.99, 9.473, 23.588], [3.392, 5.382, 20.025], [8.132, 9.614, 12.658], [3.486, 7.034, 23.634], [3.754, 8.159, 18.856], [1.134, 5.019, 17.764], [3.381, 1.299, 18.216], [10.376, 6.572, 18.382], [1.868, 4.168, 19.451], [10.483, 1.779, 23.636], [3.485, 5.591, 22.11], [8.736, 6.704, 21.824], [5.235, 9.484, 19.422], [0.016, 1.079, 18.073], [8.734, 1.457, 21.822], [1.472, 8.124, 15.791], [1.603, 7.61, 17.727], [3.489, 9.476, 23.586], [10.488, 7.031, 23.639], [8.355, 7.426, 19.127], [8.882, 9.326, 19.604], [5.242, 9.424, 21.63], [5.235, 1.453, 21.826], [6.807, 3.18, 19.335], [8.738, 8.177, 23.212], [6.984, 5.589, 22.113], [0.158, 8.11, 19.732], [8.853, 5.267, 17.814], [3.484, 0.34, 22.109], [6.974, 4.222, 23.589], [1.741, 9.425, 21.625], [1.983, 3.534, 15.268], [5.231, 2.928, 23.214], [2.071, 1.131, 14.92], [3.459, 7.965, 15.626], [4.61, 6.817, 13.929], [8.725, 4.176, 21.631], [6.989, 7.03, 23.64], [1.731, 4.175, 21.629], [4.538, 6.97, 17.145], [10.477, 4.222, 23.585], [3.48, 4.225, 23.586], [4.797, 5.162, 17.737], [10.483, 5.161, 20.005], [8.058, 6.644, 15.473], [0.879, 0.663, 15.379], [4.967, 3.156, 11.738], [5.888, 6.781, 15.696], [8.942, 8.917, 16.641], [3.52, 2.163, 16.442], [5.229, 5.174, 12.995], [3.031, 4.294, 14.649], [0.051, 8.57, 12.502], [9.751, 7.733, 16.751], [2.564, 2.265, 15.512], [4.644, 3.98, 12.793], [1.807, 10.384, 17.93], [3.735, 2.896, 19.384], [0.627, 9.838, 15.347], [3.378, 5.506, 15.057], [9.4, 2.704, 18.225], [10.333, 3.884, 16.328], [7.1, 6.907, 19.148]]}, "structure_after_r2SCAN": {"cell_angstrom": [10.5, 10.5, 29.0], "elements": "O Si O O Si O O O Si O O O Si Si O O Si O O Si Si Si O O O O O O O Si Si O O Si O Si Si O Si O O O O O O O Si O O Si O Si O Si O Si O O O Si O O O Si O O Si Si O O O O O O Hf O O Hf O Hf O Hf O O Hf O O O O O O Hf O O Hf Hf O O Hf O Hf O O O O O O Hf Hf Hf O Hf O Hf Hf O Hf O O O O Hf O O O Hf Hf O O Hf O O O Hf O O Hf O O O Hf O O O O Tm B O O B O O B O O B B O O O O O Tm B", "tags": "11101001111001111000000001101101110011010000100011111010011010010000101122212222121121212211212111112211211111222112112211221221122212111222122111111111111111111111", "positions_angstrom": [[2.394, 1.346, 12.271], [9.616, 9.771, 12.05], [6.004, 6.214, 9.218], [5.727, 4.44, 7.448], [2.917, 7.873, 11.232], [9.86, 3.636, 6.048], [4.069, 10.345, 7.786], [8.556, 6.999, 13.194], [0.87, 1.704, 11.952], [6.877, 3.877, 9.816], [6.094, 7.744, 13.062], [3.89, 1.062, 5.444], [5.192, 7.603, 6.232], [5.698, 1.798, 11.191], [0.934, 4.736, 10.051], [3.287, 5.648, 9.154], [1.702, 5.99, 9.346], [2.062, 2.992, 5.797], [9.553, 6.292, 6.206], [6.739, 4.906, 8.605], [4.602, 10.347, 6.241], [10.162, 10.208, 6.674], [0.714, 2.523, 7.984], [4.682, 3.587, 5.36], [3.867, 2.398, 7.703], [0.477, 6.893, 14.524], [4.9, 0.511, 11.824], [0.279, 1.008, 5.876], [8.86, 2.197, 9.246], [8.511, 8.674, 9.538], [3.622, 2.554, 6.083], [1.684, 7.292, 10.335], [3.717, 3.389, 13.838], [7.499, 8.057, 12.372], [6.201, 0.14, 6.409], [4.479, 6.776, 9.076], [10.236, 7.053, 13.114], [0.624, 1.566, 10.372], [4.22, 1.172, 8.728], [3.137, 0.87, 9.875], [7.399, 4.626, 5.472], [4.439, 8.884, 5.534], [8.222, 4.952, 7.919], [5.248, 6.187, 5.437], [5.545, 1.577, 9.564], [1.017, 6.368, 7.913], [5.783, 4.693, 5.855], [9.318, 7.638, 8.542], [0.152, 5.829, 12.204], [0.099, 4.449, 11.42], [2.707, 9.42, 11.6], [3.326, 0.376, 11.403], [10.264, 0.664, 12.572], [8.778, 4.847, 6.372], [7.69, 7.869, 10.74], [7.301, 9.563, 6.912], [8.658, 9.953, 6.133], [0.697, 3.26, 12.356], [3.127, 7.087, 12.615], [10.303, 7.266, 7.297], [7.31, 1.932, 11.41], [10.142, 0.188, 8.228], [4.367, 7.405, 7.602], [8.071, 2.982, 10.41], [7.586, 9.566, 8.514], [0.325, 8.695, 6.644], [10.347, 1.604, 8.995], [0.586, 2.57, 6.369], [9.079, 3.999, 11.141], [6.732, 8.081, 6.509], [9.451, 9.674, 10.435], [4.245, 7.82, 10.276], [8.53, 8.785, 21.578], [5.031, 6.062, 21.778], [1.532, 7.536, 23.164], [8.972, 9.408, 17.627], [3.273, 1.141, 23.587], [10.278, -0.3, 22.057], [5.024, 3.533, 21.581], [10.278, 4.949, 22.064], [7.866, 8.492, 15.647], [5.033, 7.536, 23.168], [5.892, 7.048, 18.556], [-0.246, 1.217, 16.07], [6.779, -0.302, 22.065], [9.05, 4.638, 15.048], [6.777, 1.138, 23.592], [10.179, -0.403, 19.892], [10.281, 8.832, 23.531], [1.529, 6.062, 21.776], [6.706, 5.13, 19.824], [8.338, 3.484, 19.361], [1.528, 0.812, 21.772], [6.886, 9.582, 19.91], [8.525, 2.285, 23.168], [1.774, 8.378, 19.316], [3.221, 9.886, 19.934], [1.322, 1.651, 18.671], [4.974, 3.68, 19.362], [4.833, -0.415, 17.908], [1.525, 2.284, 23.165], [6.784, 8.832, 23.541], [3.185, 4.737, 19.975], [8.137, 9.526, 12.688], [3.28, 6.392, 23.587], [3.532, 7.542, 18.816], [0.948, 4.406, 17.756], [3.194, 0.666, 18.097], [10.187, 5.995, 18.311], [1.667, 3.521, 19.404], [10.277, 1.137, 23.588], [3.279, 4.949, 22.062], [8.53, 6.063, 21.777], [5.035, 8.86, 19.363], [-0.187, 0.506, 18.027], [8.528, 0.815, 21.775], [1.377, 7.958, 15.89], [1.425, 6.993, 17.658], [3.283, 8.834, 23.539], [10.282, 6.39, 23.592], [8.16, 6.816, 19.089], [8.68, 8.716, 19.557], [5.036, 8.783, 21.582], [5.029, 0.811, 21.778], [6.62, 2.592, 19.301], [8.532, 7.536, 23.165], [6.778, 4.948, 22.066], [-0.041, 7.498, 19.68], [8.711, 4.63, 17.762], [3.278, -0.302, 22.062], [6.768, 3.58, 23.542], [1.535, 8.783, 21.578], [1.99, 3.303, 15.362], [5.025, 2.286, 23.167], [1.588, 1.049, 14.64], [3.318, 7.77, 15.592], [4.554, 6.77, 13.958], [8.519, 3.535, 21.584], [6.783, 6.388, 23.593], [1.525, 3.533, 21.582], [4.248, 6.363, 17.045], [10.271, 3.58, 23.538], [3.274, 3.583, 23.539], [4.706, 4.594, 17.667], [10.285, 4.579, 19.969], [7.874, 6.329, 15.25], [0.545, 0.417, 15.254], [4.998, 3.098, 11.856], [5.724, 6.503, 15.737], [8.748, 8.444, 16.596], [3.182, 1.477, 16.31], [5.207, 5.088, 13.146], [3.057, 4.066, 14.84], [0.051, 8.508, 12.488], [9.492, 7.243, 16.761], [2.311, 1.932, 15.395], [4.67, 3.865, 12.944], [1.6, 9.686, 17.758], [3.586, 2.3, 19.19], [0.406, 9.586, 15.277], [3.354, 5.302, 15.288], [9.248, 2.098, 18.359], [10.054, 3.462, 16.285], [6.892, 6.323, 19.122]]}, "notes_on_the_results": {"known_limit": "Where our DFT code holds a lanthanide's 4f shell in the core, it uses pslibrary's PAW files with an added f projector. That projector was set by agreement with VASP, so a repeat in VASP isn't wholly independent. "}, "run_times": ["melt and quench of 2 cells with the learned potential PET-MAD, 64 runs (164 atoms): 2,099 to 4,952 s each on 4 vCPUs (AMD EPYC, Intel Xeon).", "r²SCAN relaxation in our DFT code, 128 runs (164 atoms): 104 to 811 s each on 16 vCPUs (AMD EPYC, Intel Xeon).", "HSE06 single point in our DFT code, 4 runs (164 atoms): 453 to 1,046 s each on 16 vCPUs (AMD EPYC, Intel Xeon)."]}